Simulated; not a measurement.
{"formula": "LaPtZn", "space_group": "P-6m2", "property": "plasma frequency and Fermi velocity", "method": {"name": "r²SCAN", "program": "The DFT code and BoltzTraP2 26.3.1", "known_error": "In our tests on 28 metals, its plasma frequencies missed the measured ones by 13% in the median and were mostly too high, most of all in the magnets Fe and FeSn, at 1.7 and 2.6 times the measured."}, "notes": ["BoltzTraP2 interpolated the bands from 243 irreducible k-points. The sums over the Fermi surface are at 300 K, without spin–orbit coupling. The plasma frequency is Drude's, unscreened. All electrons are taken to have one mean free path λ, which isn't calculated. Correlations that make electrons heavier are left out."], "caution": "The crystal's structure or ground state is in some doubt; see the notes after the results.", "values": {"plasma_frequency_eV": 4.66, "rms_fermi_velocity_1e5_m_per_s": 5.49, "resistivity_times_mean_free_path_1e-16_ohm_m2": 13.4, "lowest_plasma_frequency_eV": 4.13, "highest_plasma_frequency_eV": 4.91, "resistivity_times_mean_free_path_along_best_axis_1e-16_ohm_m2": 12.8, "resistivity_times_mean_free_path_along_worst_axis_1e-16_ohm_m2": 14.9}, "structure": {"cell": {"a": 4.432, "c": 3.958}, "sites": [["La", "1a", 0, 0, 0], ["Pt", "1d", "1/3", "2/3", 0.5], ["Zn", "1f", "2/3", "1/3", 0.5]], "relaxed_in": "r²SCAN", "starting_structure": "a calculated one from the Alexandria database"}, "ground_state": {"method": "r²SCAN", "program": "dft", "energy_above_hull_meV_per_atom": 33, "magnetic_order": "none"}, "notes_on_the_results": {"notes": ["The plasma frequency is 4.91 eV in the ab plane and 4.13 along c, with a root mean square of 4.66. On their own k-mesh, these sums have 0.62 states per eV and atom at the Fermi level.", "The resistivity times λ is 12.8 × 10⁻¹⁶ Ω m² in the ab plane and 14.9 along c, with a harmonic mean of 13.4.", "The remaining notes are on the crystal's structure and ground state.", "The crystal lies 33 meV per atom above another structure of this formula, one built by analogy with a form of CePtZn, in space group Pnma."]}, "run_times": {"this_property": ["r²SCAN single point with band energies, 3 runs (3 atoms, 810 k-points): from 12 s (bands at 112 k-points) to 18 s (bands at 320 k-points) on 4 vCPUs (Intel Xeon), summing to 43 s.", "BoltzTraP2, band interpolation and Boltzmann transport, 2 runs (3 atoms, 3 bands): 7 s (112 irreducible k-points) and 8 s (243 irreducible k-points) on 4 vCPUs (Intel Xeon).", "Together these used 3.9 vCPU-minutes."]}}